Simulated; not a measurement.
{"formula": "ScCrC2", "space_group": "P6_3/mmc", "property": "magnetic ground state among collinear orders", "method": {"name": "r²SCAN", "program": "dft", "known_error": "On metals of V to Ni other than oxides and halides in our tests, it told rightly whether a magnet has a net moment or is an antiferromagnet in 82 of 96, made strong magnets' net moments 14% too large on average, and gave moments to 13 of 22 that have no magnetic order."}, "notes": ["The moments are spins alone, and a site's is that within a sphere whose radius is about 0.4 of its atom's shortest bond.", "r²SCAN puts the magnetic metals Cr, Fe and Co too low in energy beside many of their compounds, so one that has been made can seem unstable, most of all where that element is among its competing phases.", "r²SCAN can give a metal moments that are too large, or that the real one lacks, and can choose the wrong order."], "caution": "Some of these results are doubtful; see the notes after them.", "structure": {"cell": {"a": 3.266, "c": 9.005}, "sites": [["Sc", "2a", 0, 0, 0], ["Cr", "2c", "1/3", "2/3", 0.25], ["C", "4f", "1/3", "2/3", 0.6652]], "relaxed_in": "r²SCAN", "starting_structure": "a calculated one from the Materials Project"}, "values": {"magnetic_order": "antiferromagnetic", "kind_of_order_is_decided_in_this_method": true, "net_moment_μB_per_formula_unit": 0.0, "site_moments_μB": {"Sc": [0.04, -0.04], "Cr": [1.2, -1.2]}, "list_of_orders": [{"order": "the ground state's order (spins opposed in 2/3 of the Cr–Cr pairs at 3.24 Å, 2/3 at 4.88 Å and 2/3 at 5.61 Å)", "energy_meV_per_magnetic_atom": -63}, {"order": "spins opposed in 2/3 of the Cr–Cr pairs at 3.24 Å, 1/3 at 4.88 Å and 2/3 at 5.61 Å", "energy_meV_per_magnetic_atom": -49}, {"order": "spins opposed in 2/3 of the Cr–Cr pairs at 3.24 Å, half at 4.88 Å and 2/3 at 5.61 Å", "energy_meV_per_magnetic_atom": -49}, {"order": "spins opposed in 2/3 of the Cr–Cr pairs at 3.24 Å, 2/3 at 4.88 Å and 1/3 at 5.61 Å", "energy_meV_per_magnetic_atom": -46}, {"order": "parallel spins (0.5 μB on Cr)", "energy_meV_per_magnetic_atom": 0}]}, "ground_state": {"method": "r²SCAN", "program": "dft", "energy_above_hull_meV_per_atom": 1}, "notes_on_the_results": {"notes": ["By their coarse meshes of k-points, the list's energies can be several meV off.", "Spins are opposed in 2/3 of the Cr–Cr pairs at 3.27 Å. The spins form alternating (110) layers, 1.6 Å apart.", "This is the lowest state found from 15 collinear starts. The list's distances and energies, per Cr, are from rougher runs with fewer k-points, on the structure relaxed from parallel spins. With the two compared states relaxed and with the full k-points, this state lies 71 meV per Cr below parallel spins. The list leaves out further states, from −34 up."]}}